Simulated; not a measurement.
{"formula": "FeCo3Si4", "space_group": "R3", "property": "altermagnetism and spin splitting", "method": {"name": "r²SCAN", "program": "dft", "known_error": "Its classing of a given order agreed with a second analysis for all 137 antiferromagnets in our tests, so it is as sure as the calculated order and structure."}, "notes": ["The remaining notes are on the crystal's structure and ground state.", "r²SCAN puts the magnetic metals Cr, Fe and Co too low in energy beside many of their compounds, so one that has been made can seem unstable, most of all where that element is among its competing phases.", "r²SCAN can give a metal moments that are too large, or that the real one lacks, and can choose the wrong order."], "caution": "The crystal's structure or ground state is in some doubt; see the notes after the results.", "structure": {"cell": {"a": 6.225, "c": 7.638}, "sites": [["Fe", "3a", 0, 0, 0], ["Co", "9b", 0.0226, 0.7658, 0.4782], ["Si", "3a", 0, 0, 0.7033], ["Si", "9b", 0.1068, 0.3958, 0.9095]], "relaxed_in": "r²SCAN", "starting_structure": "a calculated one from the Open Quantum Materials Database"}, "values": {"is_altermagnet": false, "largest_spin_moment_within_a_sphere_μB": 0.98}, "ground_state": {"method": "r²SCAN", "program": "dft", "energy_above_hull_meV_per_atom": 10, "magnetic_order": "antiferromagnetic"}, "notes_on_the_results": {"notes": ["In the calculated order, spins are parallel out to 2.66 Å, and opposed in 1/4 of the Co–Fe pairs at 2.72 Å and in half of the Co–Co pairs at 2.72 Å. The real crystal's pattern can be another.", "It isn't an altermagnet, since a translation takes one spin's atoms to the other's, which makes the two spins' bands the same at every k-point. None of the orders that were searched is one.", "The remaining notes are on the crystal's structure and ground state.", "In its magnetic order, a distortion shifts atoms by up to 0.02 Å, which is averaged out in the structure that is given."]}}